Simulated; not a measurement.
{"formula": "TiMnIrSi", "space_group": "F-43m", "property": "Mössbauer parameters", "of": {"nucleus": "193Ir"}, "method": {"name": "r²SCAN", "program": "dft", "known_error": "In our tests its isomer shifts missed 7 measured ones by 0.12 mm/s on average, of a range of 2.5, but none was in an alloy."}, "notes": ["The parameters are for atoms at rest. They are calculated with harder PAW data than usual. Velocities are for the γ ray of 73 keV.", "The isomer shift is against Ir metal, from the density at the nucleus by a straight line that is fitted to the measured shifts of 7 sites. So few sites make the known error itself unsure, and five of them are complex ions, which we calculated in salts of our own choice.", "The values leave out spin–orbit coupling.", "The remaining notes are on the crystal's structure and ground state.", "In an intermetallic compound, boride, carbide or silicide of a transition metal, the gap in r²SCAN can be too wide as well as too narrow."], "values": {"sites": {"Ir": {"isomer_shift_mm_per_s": 0.57, "quadrupole_splitting_mm_per_s": 0}}}, "structure": {"cell": {"a": 5.88}, "sites": [["Ti", "4a", 0, 0, 0], ["Mn", "4c", 0.25, 0.25, 0.25], ["Ir", "4d", 0.75, 0.75, 0.75], ["Si", "4b", 0.5, 0.5, 0.5]], "relaxed_in": "r²SCAN", "starting_structure": "a calculated one from the Open Quantum Materials Database"}, "ground_state": {"method": "r²SCAN", "program": "dft", "energy_above_hull_meV_per_atom": 80, "magnetic_order": "none"}, "notes_on_the_results": {"notes": ["By Löwdin's projections, Ir's d orbitals hold 8.03 electrons. These counts move charge from anions to cations, so they compare only between sites with like neighbours, and to about 0.03 electron."]}, "run_times": {"this_property": ["r²SCAN single point with electric field gradients (4 atoms, 9×9×9 k-mesh, 800 eV cutoff): 11 s on 4 vCPUs (AMD EPYC).", "r²SCAN single point (4 atoms, 9×9×9 k-mesh): 5 s on 4 vCPUs (AMD EPYC).", "Together these used 64 vCPU-seconds."]}}